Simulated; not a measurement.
{"formula": "Sc3Ni20B6", "space_group": "Fm-3m", "property": "Bader charges", "method": {"name": "r²SCAN, with Bader's analysis of the density", "program": "our DFT code", "known_error": "In our tests on over 100 crystals, our DFT code's and VASP's mean charges of an element differed by 0.01 e in the median, and by about 0.3 e at most, in perchlorates, where our DFT code's match a calculation with all the electrons."}, "notes": ["Sites are numbered by element in the order of the structure's list, and are given only where an element's atoms differ by 0.05 e or more.", "A Bader charge is not an oxidation state: in a salt it's usually smaller, and in an alloy it also counts how the atoms share the space.", "Our own script averages the atoms' charges, and gives any maximum of the density on a bond between two like atoms of a non-metal or metalloid to those atoms.", "Electrons between the atoms, as in an electride, count as an atom's unless the density has a maximum there."], "structure": {"cell": {"a": 10.541}, "sites": [["Sc", "4a", 0, 0, 0], ["Sc", "8c", 0.25, 0.25, 0.25], ["Ni", "32f", 0.3858, 0.3858, 0.3858], ["Ni", "48h", 0, 0.1717, 0.1717], ["B", "24e", 0.2677, 0, 0]], "relaxed_in": "r²SCAN", "starting_structure": "a calculated one from the Materials Project"}, "values": {"mean_charges_e": {"Sc": 1.57, "Ni": -0.13, "B": -0.35}, "charges_of_unlike_sites_e": {"Ni1": -0.06, "Ni2": -0.18}, "mean_basin_volumes_Å3": {"Sc": 9.3, "Ni": 11.0, "B": 7.5}}, "ground_state": {"method": "r²SCAN", "program": "our DFT code", "energy_above_hull_meV_per_atom": 0, "magnetic_order": "none"}, "run_times": {"this_property": ["Our DFT code, r²SCAN single point with Bader charges (29 atoms, 7×7×7 k-mesh): 28 s on 16 vCPUs (AMD EPYC)."]}}